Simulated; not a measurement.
{"property": "core-level binding energies and their shifts (XPS)", "surface": "bare Cu(111)", "species": "What this step leaves on the surface.", "step": "Dissociative adsorption, on bare Cu(111): SiH₂Cl₂ dissociates at its bond to Cl", "equation": "SiH₂Cl₂ → SiH₂Cl* + Cl*", "notation": "A star marks what is bound to the surface.", "molecules": ["SiH₂Cl₂, dichlorosilane (DCS)"], "structure_from": "r²SCAN+rVV10 in our DFT code relaxed it, after a search with a learned potential. In that functional the step's energy is -1.33 eV, where a negative one is downhill. That doesn't show that the step occurs, and the product may have lower forms.", "series": ["Core levels after a step on several surfaces: SiH₂Cl₂ dissociates at its bond to Cl, changing the surface", "Core levels after a step on bare Cu(111): a precursor of Si dissociates at its bond to Cl, changing the rest of the precursor", "Core levels after a step on bare Cu(111): SiH₂Cl₂ loses one Cl after another, the first as it arrives from the gas, changing the number of ligands already lost"], "slab": "The slab was cut from the bulk crystal, with 4 atomic layers. The lowest 2 are held at the bulk's places. Here its cell has 64 Cu, Si, 2 H and 2 Cl in all, on 0.88 nm², which makes 1.14 of the added species per nm².", "definition": "A binding energy is the energy that takes one electron out of that atom's core shell, with the other electrons relaxed and the nuclei held, as in the main line of an X-ray photoelectron spectrum (XPS). It counts from the Fermi level. For a shift from a gas, the clean face's work function is added. A shift is this line less the other, so that a positive one is a higher binding energy. Its initial-state part is the change in the depth of the shell's Kohn–Sham level without a hole, and its final-state part is the rest, which is negative where the hole is better screened. Satellites, multiplets and vibrations are left out.", "method": "Plane-wave PAW DFT in VASP 6.6.1, in r²SCAN, RPBE and PBEsol, all on that one structure, with a cutoff of 450 eV, real-space projectors, Gaussian smearing of 0.15 eV, a shifted 4×4 mesh, and the Coulomb kernel cut off across the vacuum. The PAW files are Cu, Si_GW, H and Cl_GW. Each energy is the difference of two self-consistent total energies, with and without the hole (ΔSCF). The hole is spherical and has no spin, and the rest of the core is frozen. The runs have no spin. The electron goes to the Fermi level. Our own classical correction, for a charge and its mirror image with the calculated dipole, takes out the repulsion of the hole's periodic images. Charges are Bader's, from critic2, and count the hole's own. They're only a rough guide to a shift, since a hole makes its atom's basin swell, and the border between two atoms of one element moves easily. So a species' gain of Bader electrons overstates what the hole draws from the slab, most of all where its atom is bonded to the surface. A bond here is a distance within about 0.4 Å of the sum of two covalent radii. For H that is 0.3 Å, so a line's fragment may be named without an H that bridges to the surface.", "scale": "The calculation gives only differences, so each functional is made to match one measured line of each element, which no shift depends on: Si 2p3/2 at 107.1 eV in SiH4 gas (our estimate from the 107.3 eV that Ozaki et al., 2016 give for Si 2p, which we take for the doublet's centre); Cl 2p3/2 at 207.39 eV in HCl gas (as given by Beach, 1985); Cu 2p3/2 at 932.7 eV from the Fermi level in copper (as given by the X-Ray Data Booklet).", "known_errors": "Our lab check was on faces of metals, clean and with atoms or small molecules. r²SCAN missed 19 measured shifts of the substrate's own top atoms by 0.07 eV on average, or 20% of their mean size (RPBE by 0.06 eV and PBEsol by 0.06 eV), and by 0.1 at most, and had the right sign in 15 of the 15 of 0.2 eV or more. It missed 34 binding energies by 0.20 eV on average, or 0.05% (RPBE by 0.26 eV and PBEsol by 0.27 eV), and by 0.7 at most. In a change of those from one species or surface to another it missed by 0.29 eV, or 23% of the changes' mean size. That met our own marks. It had no case like this one, with such a species on this sort of substrate, so these values' errors may be larger. On the molecules by which we chose the PAW files, r²SCAN's shifts differed on average from those of all-electron PySCF, whose whole core relaxes, by 0.18 eV for Si (7%; 6 molecules; 0.11 eV in the final-state part alone), 0.09 eV for Cl (3%; 7 molecules; 0.03 eV in the final-state part alone) and 0.09 eV for Cu (16%; 3 molecules; 0.10 eV in the final-state part alone). In tests on Al, Cu or Ru, a line moved by 0.02 eV on average and 0.07 at most with the holes twice as far apart, at the same coverage (6 holes, in PBEsol); by 0.01 eV on average and 0.02 at most with a finer k-mesh (6 holes, in PBEsol); by 0.04 eV on average and 0.14 at most with a cutoff of 600 eV and exact projectors (6 holes, in r²SCAN). At the top of a tall species the holes' distance moved one by 0.11 eV. No thicker slab of a metal was tested. No shift of a surface species from a free molecule was checked against measurements, and such a one also has the error of the face's vacuum level. The lines are for this coverage, and include the field of the species in the other cells. In three PBEsol tests outside metals, a quarter of the coverage moved a line by 0.14 to 0.37 eV, or 14 to 27% of the species' change to the vacuum level. A line also depends on its structure: bonds 0.02 Å shorter moved one molecule's Hf 4f by 0.22 eV.", "substrate": {"about": "Its own lines are of a hole in a supercell of 64 atoms of the bulk crystal, at the slab's calculated lattice. The scales' crystals have lattices of their own, so even a pure metal's line can differ a little from the one that sets its scale.", "binding_energy_eV": {"Cu 2p3/2": {"r²SCAN": 932.8, "RPBE": 932.81, "PBEsol": 932.81}}, "clean_face's_work_function_eV": {"r²SCAN": 4.85, "RPBE": 4.61, "PBEsol": 4.92}, "work_function_with_the_species_in_r²SCAN_eV": 4.94}, "lines": [{"line": "Si 2p3/2", "atom": "Si1", "which_is": "Si in ClH2Si, bonded to 2 H and Cl, and to 3 Cu of the surface", "atoms_like_it_with_itself": 1, "bond_lengths_ang": {"H": [1.48, 1.59], "Cl": [2.12], "surface Cu": [2.28, 2.37, 2.73]}, "height_over_the_clean_face's_outermost_heavy_atom_ang": 2.0, "binding_energy_eV": {"r²SCAN": 100.26, "RPBE": 100.27, "PBEsol": 100.28}, "shifts": [{"from": "free SiH2Cl2's Si bonded to 2 H and 2 Cl", "eV": {"r²SCAN": -3.74, "RPBE": -3.81, "PBEsol": -3.53}, "initial-state_part_in_r²SCAN_eV": -0.4, "final-state_part_in_r²SCAN_eV": -3.34}], "in_r²SCAN": {"bader_charge_without_and_with_the_hole_e": [1.84, 0.92], "species'_gain_of_bader_electrons_with_the_hole": 1.04, "correction_for_the_hole's_images_already_included_eV": -0.01}}, {"line": "Cl 2p3/2", "atom": "Cl2", "which_is": "Cl, bonded to 3 Cu of the surface", "atoms_like_it_with_itself": 1, "bond_lengths_ang": {"surface Cu": [2.36, 2.36, 2.37]}, "height_over_the_clean_face's_outermost_heavy_atom_ang": 1.9, "binding_energy_eV": {"r²SCAN": 198.34, "RPBE": 198.4, "PBEsol": 198.41}, "shifts": [{"from": "free SiH2Cl2's Cl bonded to Si", "eV": {"r²SCAN": -3.27, "RPBE": -3.38, "PBEsol": -3.13}, "initial-state_part_in_r²SCAN_eV": 0.16, "final-state_part_in_r²SCAN_eV": -3.43}], "in_r²SCAN": {"bader_charge_without_and_with_the_hole_e": [-0.54, -0.03], "species'_gain_of_bader_electrons_with_the_hole": 0.55, "correction_for_the_hole's_images_already_included_eV": -0.01}}, {"line": "Cl 2p3/2", "atom": "Cl3", "which_is": "Cl in ClH2Si, bonded to Si", "atoms_like_it_with_itself": 1, "bond_lengths_ang": {"Si": [2.12]}, "height_over_the_clean_face's_outermost_heavy_atom_ang": 2.8, "binding_energy_eV": {"r²SCAN": 198.87, "RPBE": 198.89, "PBEsol": 198.85}, "shifts": [{"from": "free SiH2Cl2's Cl bonded to Si", "eV": {"r²SCAN": -2.73, "RPBE": -2.89, "PBEsol": -2.68}, "initial-state_part_in_r²SCAN_eV": 0.15, "final-state_part_in_r²SCAN_eV": -2.88}], "in_r²SCAN": {"bader_charge_without_and_with_the_hole_e": [-0.74, -0.08], "species'_gain_of_bader_electrons_with_the_hole": 0.65, "correction_for_the_hole's_images_already_included_eV": -0.05}}, {"line": "Cu 2p3/2", "atom": "Cu4", "which_is": "surface Cu bonded to H and 9 Cu, and to Si of the species", "atoms_like_it_with_itself": 1, "bond_lengths_ang": {"H": [1.74], "Cu": "2.48 to 2.59", "species Si": [2.37]}, "height_over_the_clean_face's_outermost_heavy_atom_ang": 0.1, "binding_energy_eV": {"r²SCAN": 933.06, "RPBE": 933.06, "PBEsol": 933.07}, "shifts": [{"from": "the substrate's own line", "eV": {"r²SCAN": 0.25, "RPBE": 0.25, "PBEsol": 0.26}, "initial-state_part_in_r²SCAN_eV": 0.31, "final-state_part_in_r²SCAN_eV": -0.06}], "in_r²SCAN": {"bader_charge_without_and_with_the_hole_e": [0.04, 0.56], "correction_for_the_hole's_images_already_included_eV": 0.0}}, {"line": "Cu 2p3/2", "atom": "Cu5", "which_is": "surface Cu bonded to 9 Cu, and to Si of the species", "atoms_like_it_with_itself": 1, "bond_lengths_ang": {"Cu": "2.48 to 2.55", "species Si": [2.73]}, "height_over_the_clean_face's_outermost_heavy_atom_ang": 0.0, "binding_energy_eV": {"r²SCAN": 932.62, "RPBE": 932.62, "PBEsol": 932.62}, "shifts": [{"from": "the substrate's own line", "eV": {"r²SCAN": -0.18, "RPBE": -0.19, "PBEsol": -0.19}, "initial-state_part_in_r²SCAN_eV": -0.34, "final-state_part_in_r²SCAN_eV": 0.16}], "in_r²SCAN": {"bader_charge_without_and_with_the_hole_e": [0.08, 0.58], "correction_for_the_hole's_images_already_included_eV": 0.0}}, {"line": "Cu 2p3/2", "atom": "Cu6", "which_is": "surface Cu bonded to 9 Cu, and to Si of the species", "atoms_like_it_with_itself": 1, "bond_lengths_ang": {"Cu": "2.49 to 2.59", "species Si": [2.28]}, "height_over_the_clean_face's_outermost_heavy_atom_ang": 0.0, "binding_energy_eV": {"r²SCAN": 933.11, "RPBE": 933.12, "PBEsol": 933.11}, "shifts": [{"from": "the substrate's own line", "eV": {"r²SCAN": 0.31, "RPBE": 0.31, "PBEsol": 0.3}, "initial-state_part_in_r²SCAN_eV": 0.48, "final-state_part_in_r²SCAN_eV": -0.17}], "in_r²SCAN": {"bader_charge_without_and_with_the_hole_e": [-0.16, 0.37], "correction_for_the_hole's_images_already_included_eV": 0.0}}, {"line": "Cu 2p3/2", "atom": "Cu7", "which_is": "surface Cu bonded to 9 Cu, and to Cl of the species", "atoms_like_it_with_itself": 3, "bond_lengths_ang": {"Cu": "2.48 to 2.61", "species Cl": [2.37]}, "height_over_the_clean_face's_outermost_heavy_atom_ang": 0.0, "binding_energy_eV": {"r²SCAN": 932.6, "RPBE": 932.59, "PBEsol": 932.59}, "shifts": [{"from": "the substrate's own line", "eV": {"r²SCAN": -0.21, "RPBE": -0.22, "PBEsol": -0.22}, "initial-state_part_in_r²SCAN_eV": -0.35, "final-state_part_in_r²SCAN_eV": 0.14}], "in_r²SCAN": {"bader_charge_without_and_with_the_hole_e": [0.14, 0.64], "correction_for_the_hole's_images_already_included_eV": 0.0}}], "agreement_of_the_functionals": {"shifts_whose_sign_they_agree_on": 7, "shifts_whose_sign_they_disagree_on": 0, "their_mean_span": "0.11 eV, or 7% of the shifts' mean size"}, "clean_face's_top_atoms'_binding_energies_in_r²SCAN_eV": ["Cu bonded to 9 Cu, 0.0 Å deep: 932.48", "Cu bonded to 12 Cu, 2.0 Å deep: 932.77"], "structure": {"about": "In Å, with z along the outward normal. The atoms with lines are numbered, and the rest of the species and the slab's nearest atoms follow.", "cell_ang": [[10.07, 0.0, 0.0], [-5.035, 8.721, 0.0], [0.0, 0.0, 20.0]], "atoms": ["Si1 0.00 0.00 0.00", "Cl2 -2.40 -4.85 -0.09", "Cl3 0.04 -1.95 0.83", "Cu4 1.43 0.24 -1.88", "Cu5 0.12 -1.94 -1.92", "Cu6 -1.16 0.25 -1.94", "Cu7 -1.09 -4.11 -1.93", "H 1.55 0.29 -0.14", "H -0.34 0.86 1.16", "Cu -3.70 -4.09 -1.90", "Cu -2.37 -6.32 -1.93", "Cu 0.11 -3.39 -3.96", "Cu -2.38 0.96 -4.00", "Cu -3.65 0.24 -1.96", "Cu 1.41 -4.13 -1.98", "Cu -2.40 2.43 -1.96", "Cu 0.08 2.42 -1.99", "Cu -2.41 -1.91 -1.99", "Cu 3.94 0.23 -1.98", "Cu 1.38 -1.21 -3.97", "Cu 2.64 0.98 -3.96", "Cu -1.12 -1.22 -4.00", "Cu 0.14 0.96 -4.00", "Cu -2.39 -3.40 -3.98", "Cu 2.67 -1.96 -1.99", "Cu -1.13 -5.57 -4.00", "Cu 0.17 -6.32 -1.99", "Cu -3.64 -1.21 -4.00", "Cu -1.13 3.14 -4.01", "Cu 1.39 -5.57 -4.01", "Cu 3.91 -1.21 -4.01", "Cu 1.40 3.15 -3.98", "Cu 2.65 -3.39 -4.02"]}, "run_times": ["the ground state of a slab in VASP, in PBEsol and then RPBE and then r²SCAN (69 atoms): 2,163 s on 16 vCPUs (AMD EPYC).", "a core hole of a slab in VASP, in PBEsol and then RPBE and then r²SCAN, 7 runs (69 atoms): 1,653 to 2,497 s each on 16 vCPUs (AMD EPYC)."]}